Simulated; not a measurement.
{"formula": "LiBeN2H5F4", "space_group": "Pna2_1", "property": "point defect", "of": {"defect": "F vacancy", "site": ["F", "4a", -0.0025, 0.8587, 0.4821]}, "method": {"name": "r²SCAN supercell at one k-point, searched from several starting structures in PBEsol, corrected for its size, and set against HSE06's band edges", "program": "VASP 6.6.1, with our DFT code for the band edges and the permittivity, and pydefect 0.10.1 for the correction", "known_error": "Seven anion vacancies' levels were 0.6 eV from measured ones on average; formation energies were 0.5 eV off for Schottky and Frenkel pairs, nearly all in halides, and a like calculation of neutral oxygen vacancies was 0.8 eV off."}, "notes": ["The remaining notes are on the crystal's structure and ground state.", "The gap in r²SCAN is typically 20 to 30% too narrow, by our tests."], "caution": "Some of these results are doubtful; see the notes after them.", "values": {"host_band_gap_eV": 7.53, "stable_charges": [1], "further_charges_may_be_stable": true, "transition_levels": [], "formation_energy_with_fermi_level_at_valence_band_top_eV": {"+2": -1.01, "+1": -1.83}, "formation_energy_with_fermi_level_in_mid_gap_eV": 1.94, "growth_for_these_energies": {"chemical_potentials_from_elements_at_0_K_eV": {"F": -3.62}, "in_equilibrium_with": ["the phases into which the crystal would decompose, in its place", "solid LiF from the Materials Project", "solid Be(NH₃)₂F₂ from the Materials Project", "solid (NH₄)₂BeF₄ from the Materials Project", "solid NH₄Li₂Be₂F₇ from the Materials Project"]}}, "structure": {"cell": {"a": 9.789, "b": 8.807, "c": 5.046}, "sites": [["Li", "4a", 0.1817, 0.0635, 0], ["Be", "4a", 0.158, 0.8712, 0.4995], ["N", "4a", 0.0222, 0.5868, 0.9861], ["N", "4a", 0.0562, 0.275, 0.4916], ["H", "4a", 0.0099, 0.5397, 0.8009], ["H", "4a", 0.0265, 0.1986, 0.349], ["H", "4a", 0.0463, 0.2265, 0.6766], ["H", "4a", 0.122, 0.6174, 0.0039], ["H", "4a", 0.1575, 0.3009, 0.4593], ["F", "4a", -0.0025, 0.8587, 0.4821], ["F", "4a", 0.195, 0.8868, 0.8003], ["F", "4a", 0.2029, 0.015, 0.3496], ["F", "4a", 0.2215, 0.7274, 0.3803]], "relaxed_in": "r²SCAN", "starting_structure": "a measured one from the Crystallography Open Database"}, "ground_state": {"method": "r²SCAN", "program": "our DFT code", "energy_above_hull_meV_per_atom": 107, "magnetic_order": "none"}, "notes_on_the_results": {"notes": ["Charges from +3 to −1 were calculated, in a supercell of 104 atoms whose images lie 10.1 Å apart. There, at one mean-value k-point, away from Γ, VASP relaxed 17 defect structures with PBEsol, and then, with r²SCAN, the best at each charge that the defect held. A relaxation stops, often at its first step in the second functional, once it is predicted to gain under 4 meV more in the first or 8 meV in the second, and that gain is counted. One that runs out of steps may have up to 50 meV left. The size correction (after Kumagai and Oba) uses a static permittivity of 4.6 to 6.0 by axis. Of three sites it is on the one that is lowest at a charge of +1, by 0.13 and 0.24 eV in PBEsol. Its other charges were started only there, and on another site its levels may differ. Of the four sites that F has, only three were calculated.", "Aligned by the mean electrostatic potential, HSE06's valence-band top lies 0.81 eV below r²SCAN's, and its conduction-band bottom 0.42 eV above r²SCAN's, whose gap is 6.30 eV with the supercell's settings. Unless it is said below, a deep level stays put while those edges move, so its depth changes by that edge's shift.", "At a charge of +1, its nearest Be (at first 1.58 Å away) moves about 0.4 Å outwards, its nearest H (at first 1.77 Å away) moves about 0.35 Å outwards, and its nearest Li (at first 1.89 Å away) moves about 0.75 Å outwards. At a charge of −1, one H atom nearby moves 2.1 Å, into the empty site, and then has 1 H at 1.44 Å and 1 Be at 1.45 Å.", "By these energies the crystal can't form from F₂, H₂ and N₂ at 1000 K and 1 bar (−1.09 eV for F, −0.71 eV for H and −1.03 eV for N), so, of the growths that its competing phases allow, the one that needs the least of those gases is taken, whether or not it is the best. These energies put the crystal 107 meV per atom above its competing phases of other formulas, so it is taken as level with them, which narrows the chemical potentials' range or fixes them.", "At a charge of −1, but for the move of the conduction-band bottom to HSE06's, electrons are bound hardly more deeply than in the perfect crystal, if at all, and may lie on the host. So that charge isn't counted. Whether a charge more negative than +1 is stable isn't known, since that turns on an energy that this method can't give.", "These numbers aren't settled, and are only for information. With the Fermi level at the valence-band top, the formation energy came out at 3.23 eV at a charge of 0 and 6.61 eV at −1. Counted from the valence-band top, the runs put the level (+1/−1) at 4.22 eV.", "With the Fermi level less than 1.83 eV above the valence-band top its energy is below zero, so it would form until it had pushed the Fermi level back. No growth is in equilibrium with so unstable a crystal. Its own atoms' chemical potentials are on average 0.11 eV higher than those that are used, and one element's may be many times that, which would shift the formation energies, but not the levels.", "At a charge of +2, where it isn't stable, the last carriers may be the band's own, which only so small a cell holds near the defect. Only the nearest neighbours are listed, so longer bonds may be left out. HSE06 often makes so wide a gap too narrow, by a few tenths of an eV or, in the widest, by over 2 eV, so levels may lie further from one edge or both than is given, and one just inside the true gap may be missed. The edges' error also passes into the formation energies of charged states, and of those with a shallow or localised carrier."]}, "run_times": {"this_property": ["Our DFT code, r²SCAN single point (52 atoms, 24 k-points): 36 s on 4 vCPUs (Intel Xeon).", "Our DFT code, r²SCAN single point (52 atoms, 90 k-points): 9 s on 16 vCPUs (AMD EPYC).", "Our DFT code, HSE06 single point with band energies (52 atoms, 18 k-points, bands at 1 k-point): 1.9 min on 16 vCPUs (AMD EPYC).", "Our DFT code, r²SCAN single point with band energies (52 atoms, 54 k-points, bands at 4 k-points): 16 s on 16 vCPUs (AMD EPYC).", "Our DFT code, r²SCAN DFPT Γ-point phonons, permittivity and Born charges with their ground state (52 atoms, 24 k-points, further k-points of its own for the field's response): 70 s on 16 vCPUs (AMD EPYC).", "pydefect, finite-size charge corrections, 19 runs: 2 to 3 s each on 4 vCPUs, summing to 40 s.", "Its runs, timed or not, include those on the perfect crystal, and any on an element, but not those behind its hull of competing phases."]}}